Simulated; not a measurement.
{"film": "Mo", "face": "Mo(110)", "precursor": "MoH2Cp2", "co_reactants": ["HI", "H2"], "abbreviations": {"CpH": "cyclopentadiene, C5H6", "Cp": "cyclopentadienyl, C5H5"}, "about": "A calculated cycle of thermal atomic layer deposition (ALD), in growth on one face of the film itself, so it says nothing of nucleation on another material. Its values are calculated, and use a measurement only where they say so. The precursor and the process may never have been tried, and volatility wasn't calculated. * marks an adsorbed species, (g) a gas and (s) a solid. Formulas show which atoms are joined, and no multiple bonds.", "caveat": "In rev-vdW-DF2's tests of this slab with Cl, CO and an adatom, a finer k-mesh than the energies' moved an energy of adsorption by up to 0.03 eV (1.5%), a wider cell (where the site was the same) by 0.02 eV (0.8%), and more held layers by 0.02 eV (0.9%), where the percentages are of those energies' mean size. ", "series": ["Thermal ALD on Mo(110) with HI and then H2, in which the metal's precursor changes", "Thermal ALD on Mo(110) from MoH2Cp2, in which the co-reactant changes", "Thermal ALD from MoH2Cp2 and HI and then H2, in which the film or its face changes"], "conditions": "MoH2Cp2 at 10 Pa for 2 s, then HI at 100 Pa for 10 s, then H2 at 100 Pa for 10 s, each followed by 5 s in vacuum.", "method": {"slab": "The slab was cut from the crystal at rev-vdW-DF2's lattice (a = 3.149 Å), and is 6.7 Å thick, with its lowest 50% of atoms held.", "dft": "Plane-wave PAW DFT in our DFT code. Each adsorbed fragment and each step was calculated alone on a slab about 11 to 14 Å wide. Learned potentials proposed poses and paths, and rev-vdW-DF2 gave the structures and the adsorbates' harmonic vibrations. r²SCAN+rVV10, optB88-vdW and RPBE are single points on those. optB88-vdW is close kin to rev-vdW-DF2, so their agreement shows little. RPBE has no dispersion, and can leave a molecule unbound on those structures, which acts as a false barrier to its landing, so its kinetics means little for bulky precursors.", "network": "The steps were listed by rule: the loss of each ligand, the scissions of small fragments, chosen transfers of H and of ligands, and the ways to volatile products. A step outside that list may be faster. A metal complex or silane that any of our cycles doses is taken only in the pose in which it lands, even where a step makes it on the face. Some have a form that is lower by 0.2 to about 2 eV, so such a step can be far too slow. A larger ligand breaks down only by the one or two routes that a rough search with the learned potential PET-MAD found easiest, and takes H in one order. That choice matters: for one Ru precursor, adding other cycles' carbon fragments cut the growth 7 to 600 times, and the precursor's own deposition thousands of times.", "rates": "Harmonic transition-state theory, on the adsorbates' own modes less a saddle's lowest, with those under 50 cm⁻¹ raised to that, and ideal gases with their full entropy. There's no tunnelling, and equivalent paths count once. Diffusion and a molecule's landing in its adsorbed state are assumed to have no barrier. An atom joins or leaves a solid, with no barrier, as a bare adatom. On a flat face a lone one usually lies well above the solid, so the last ligand may leave more easily at a real step or island. A metal atom can also do so with one of the face's O, as at a kink, and in a further run with one halogen. Either can give etching, which may or may not be real. Where DFT's layers of a compound film's own elements, or of Al or Zn, gather into islands, atoms also pass straight between those and the solids, which can speed etching as well as growth, though a step's values are a lone adatom's. Other atoms first have to leave theirs.", "simulation": "Our own mean-field rate equations, with 15 sites a nm² and nothing fitted to measurements, ran from the clean face for up to 100 cycles. Residues can go on building up for thousands, so even a growth that isn't marked as still changing may later fall, or stop. By-products never return, one with a metal, Si or B but no C or H leaves no faster than its vapour pressure in that functional allows (where it isn't also a reactant, and the calculated solids and 100 Pa of O2 can make it up; RPBE's is often many powers of ten above the others', and can give false etching), and the face keeps its structure. In a cycle, residues stay on top and block the face, and a solid that their chemical potentials favour is only noted. The precursor was also run by itself, on the steps that all its cycles on this face share, and once more with its metal's carbides, nitrides, oxides and phosphides free to grow and one atomic layer of the film within reach. Any carbon of its own can also become graphite, with no barrier, in a third such run, and in no other. In those three its own O, and its N except on a nitride, are crowded as its other fragments are. No other solid has a surface of its own, so the model can miss the growth of an oxide that ends a real window. The cycles ended sooner only where they repeated exactly, or were very slow to integrate. Any others are marked as still changing if their deposit varied by over 5% plus 0.005 atoms a nm² in the last 30, unless they swing. A swing's mean can depend on the time steps. Bare foreign adatoms that are under 1e-20 a site name no solid, unless the face also holds islands of them, or bare carbon chains.", "crowding": "A fragment's binding weakens as in DFT's layers of it, or of one with the same two or more atoms other than H, and steeply beyond the densest, which a small cell can make too sharp for a large ligand. Any other, and NH3, is raised by the layer's spreading pressure times its van der Waals footprint, and if it's volatile by at most its binding. Any attraction in DFT's layers is left out, unless single atoms gather into islands. A gas with a calculated vapour pressure counts as volatile above 1e-4 Pa, a sharp switch that can itself start or stop the growth. Only this cycle's own layers lend their curves, so another cycle on this face may crowd the same fragment differently. A molecule that may lie on top of the layer takes almost no room, so one that evaporates slowly can pile up past a layer. A metal complex's saddle is raised as its reactants are, and any other by the mean of its two sides. There are no hydrogen bonds between unlike species, so NH3 and H2O are hindered too much. In 5678 of our rev-vdW-DF2 calculations of a fragment or a saddle in a layer of another, made after this rule was chosen, the mean rise was 0.52 eV, and 0.80 eV by this rule, whose mean error was 0.50 eV (77% of the rises' mean size). 40% of those layers were of O, CO, Cl or F, and 75% on pure metals. A full layer can jam, since a step's products need their whole size in it, which can give a false lack of growth. Growth can be very sensitive to those sizes: making one residue 7% smaller cut one cycle's a hundredfold, and giving fragments that differ only in H their own sizes, in place of one, moved some onsets by over 200 K, in several functionals alike. The model also assumes that H crowds only H, that bare metal atoms crowd only each other, that a co-reactant's own O, N, halogen, Si, B, Al or Zn species crowd only each other (but for O beside a halide or oxide precursor), and that all the rest crowd each other. In DFT's layers those groups do crowd each other. The assumption stands in for a real layer's defects and for reactions on top of it, so the groups' amounts can add up to more than a real face holds. One further run has a single group. Where a layer was calculated in two cells, and its lone fragment binds more strongly in the wider one than in the narrower, that gain is left out, as is any smaller repulsion."}, "checks_against_measurements": ["This model missed our pass mark against published processes (70% of each outcome right, and temperatures within 50 K, better than guessing their median and 75% in order). So did an earlier version, whose cases guided its changes. It ran at its own doses, on flat faces, and is fitted to no case, but wasn't built blind to any. Growth counted, self-limited or not, at any temperature that the paper tried, unless one foreign solid stayed favoured. The figures are rev-vdW-DF2's. Its new cases are too few for a pass. Of 6 processes that grew the metal, it grew it in 3, but all of those are just old cases with one more dose. In 6 that grew an oxide or a nitride, it grew no metal, but nothing else either. For 7 precursors, its temperatures of decomposition were a mean 219 K from the published ones (42% of the absolute temperature; +162 K with its sign), or 120 K (23%; +40 K) if their carbon can become graphite, against 85 K for guessing their median. Many of the published ones are only upper bounds, and one is disputed. On the old cases, which are no test of the changes, it grew the metal in 19 of the 24 that did (RPBE in 4, and rev-vdW-DF2 in 2 if every adsorbate crowds every other), and wrongly in 3 of the 11 that didn't. It was off by 78 K (16%; +58 K) in 18 lowest reported temperatures of growth, against 47 K for guessing, and by 267 K (50%; +255 K) in 8 of decomposition, or 126 K (24%; +37 K) with graphite, against 86 K. Temperatures outside 50 to 650 °C count as those ends, and without graphite 9 of the 15 precursors didn't decompose below 650 °C. Most of the processes that grew the metal burn the ligands of Ru, Rh or Ir, and none confirms the model's growth from a chloride, or of a silicide or an aluminide.", "Against the tabulated enthalpies of 26 whole reactions of 12 precursors (halides, carbonyls and RuO₄), for each molecule of precursor, the mean absolute error was 1.57 eV (47% of the mean size) in rev-vdW-DF2, 1.59 (47%) in r²SCAN+rVV10, 1.94 (57%) in optB88-vdW and 1.76 (52%) in RPBE. Every one was too far uphill in every method, so the methods' spread doesn't show this error. VASP repeated three of them in all but RPBE, and was a further 0.05 to 0.36 eV uphill (2% to 13% of the error). In rev-vdW-DF2, 93 differences between them of over 0.3 eV (5.1 on average) were 15% off, and 95% had the right sign. So rev-vdW-DF2 missed our pass mark (0.5 eV and 15%). For 3 that burn two precursors' ligands, the mean absolute error was 5.53 eV (8.9% of the mean size) in rev-vdW-DF2, 4.46 (7.1%) in r²SCAN+rVV10, 5.67 (9.1%) in optB88-vdW and 4.88 (7.8%) in RPBE. So rev-vdW-DF2 missed our pass mark (the same).", "Against 15 barriers of small molecules on Ru, Rh, Ir and NiAl, derived from measurements (three are those of functionals that match molecular beams, one of them RPBE), the mean absolute error was 0.41 eV (46% of the mean size) in rev-vdW-DF2, 0.50 (55%) in r²SCAN+rVV10, 0.35 (39%) in optB88-vdW and 0.16 (18%) in RPBE. On average rev-vdW-DF2 put the 7 from the gas 0.56 eV (77%) too low, the 5 splittings on the surface 0.29 eV (31%) too low and the 3 recombinations 0.28 eV (22%) too high. In rev-vdW-DF2, 29 differences between them of over 0.2 eV (0.87 on average) were 58% off, and 86% had the right sign. So rev-vdW-DF2 missed our pass mark (0.2 eV and 25%, with differences under 50% off and 85% right in sign). RPBE met it. Trends between faces are barely tested. No measured case had a halogen, a precursor or a large ligand, or was on Mo or a silicide.", "Against 9 binding energies of H, O and small molecules on Ru, Rh and Ir, derived from measurements, the mean absolute error was 0.33 eV (29% of the mean size) in rev-vdW-DF2, 0.49 (43%) in r²SCAN+rVV10, 0.33 (29%) in optB88-vdW and 0.29 (25%) in RPBE. In rev-vdW-DF2, all of them were too strong. RPBE's error is mostly that of NH₃ and two alkanes, which it binds too weakly or not at all. In rev-vdW-DF2, 7 differences between them of over 0.2 eV (0.61 on average) were 25% off, and 100% had the right sign. So rev-vdW-DF2 missed our pass mark (0.2 eV and 25%, with differences under 50% off and 85% right in sign). Trends between faces are barely tested. No measured case had a halogen, a precursor or a large ligand, or was on Mo or a compound."], "this_network": {"fragments": 64, "steps": {"with a saddle": 80, "with no saddle on their lowest proposed path": 1, "with an estimated top": 5, "dropped, since a fragment of theirs falls apart by itself": 2}, "layers": 9}, "how_steps_are_given": "Each functional's list is the reaction energy and the barrier (electronic, in eV), and log10 of the rate constant per second at 200, 300 and 400 °C. All are for the bare face, and count from reactants that lie apart, so crowding changes them. A rate is the constant times each reactant's coverage, and a landing's is for one site at its dose's pressure. The bonds and the prefactor are rev-vdW-DF2's, and the prefactor goes with the electronic barrier at 300 °C. The lists of fastest steps rank only scissions, chosen transfers and desorption, and not additions or most other reverse steps, which may be faster.", "cycle": {"simulation": "rev-vdW-DF2's at 400 °C", "outcome": "no growth of Mo, with solid MoC favoured", "route": "A closed route for one unit of film, which doesn't run at any useful rate. It's pieced together from the commonest steps in any of that simulation's cycles, with a preference for taking up a co-reactant and for ordinary by-products. On balance this route takes up no HI.", "net": {"reaction": "MoH2Cp2(g) + 4 H2(g) → Mo(s) + 5 C2H4(g)", "electronic energy, and free energy at 200, 300 and 400 °C with each gas at 1 bar, in eV": {"rev-vdW-DF2": [-0.02, -0.22, -0.4, -0.56], "r²SCAN+rVV10": [-0.09, -0.3, -0.48, -0.63], "optB88-vdW": [-0.2, -0.41, -0.59, -0.74], "RPBE": [-0.99, -1.2, -1.37, -1.53]}, "agreement": "The functionals agree on the sign at 300 °C, where they differ by up to 0.97 eV, or 137% of its mean size.", "by_other_methods": {"about": "Enthalpy at 298 K, partly from measurement. The gases and the solid's free atoms are in each method, in Gaussians, with rev-vdW-DF2's vibrations. The atoms condense by their elements' measured enthalpies of sublimation (CRC Handbook, 2000), and a compound forms from its elements in rev-vdW-DF2. It has no spin–orbit coupling, whose lowering of a heavy atom would put deposition further downhill. No rate or simulation uses it. Against the tabulated enthalpies of 12 reductions of gaseous halides and oxides by H₂, the mean absolute error was 0.46 eV (20% of the mean size) in ωB97M-V, 0.55 (23%) in ωB97M(2) and 0.35 (15%) in CCSD(T). So ωB97M-V missed our pass mark (0.5 eV and 15%). On the 26 reactions by which the slabs' methods were checked, the mean absolute error was 0.72 eV (21% of the mean size) in ωB97M-V, 0.85 (25%) in ωB97M(2) and 0.32 (9.4%) in CCSD(T). On the 3 that burn ligands, the mean absolute error was 1.68 eV (2.7% of the mean size) in ωB97M-V, 1.68 (2.7%) in ωB97M(2) and 0.32 (2.1%) in CCSD(T) (on the 1 that gave a value). No scored case had Rh or Ir.", "enthalpy_at_25_°C_eV": {"CCSD(T)": -0.2, "ωB97M-V": -0.51, "ωB97M(2)": 0.21}}}, "doses": [{"dose": "MoH2Cp2", "sum": "MoH2Cp2(g) → Mo(s) + 6 H2(g) + 5 C2*", "steps": [{"step": "MoH2Cp2(g) → MoH2Cp2*", "rev-vdW-DF2": [-4.62, 0.0, 3.7, 3.7, 3.7], "r²SCAN+rVV10": [-5.03, 0.0, 3.7, 3.7, 3.7], "optB88-vdW": [-4.42, 0.0, 3.7, 3.7, 3.7], "RPBE": [-2.34, 0.0, 3.7, 3.7, 3.7]}, {"step": "MoH2Cp2* → MoHCp2* + H*, with no saddle by assumption", "note": "Many starts of MoH2Cp2* fell apart as they relaxed on the learned potential PET-MAD, so the simulation lets it split and rejoin with no saddle, beside any path that has one. DFT didn't test that.", "reaction_energy_eV": {"rev-vdW-DF2": -0.2, "r²SCAN+rVV10": -0.22, "optB88-vdW": -0.19, "RPBE": -0.21}}, {"step": "MoHCp2* → MoCp2* + H*", "rev-vdW-DF2": [-0.12, 0.1, 12.2, 12.3, 12.4], "r²SCAN+rVV10": [-0.17, 0.11, 12.1, 12.2, 12.3], "optB88-vdW": [-0.11, 0.11, 12.1, 12.2, 12.4], "RPBE": [-0.11, 0.12, 11.9, 12.1, 12.2], "bonds_at_the_saddle": "Mo–H 2.58 Å", "log10_prefactor": 13.2}, {"step": "MoCp2* → Mo(Cp)* + (Cp)*", "rev-vdW-DF2": [-0.1, 0.43, 8.1, 9.0, 9.7], "r²SCAN+rVV10": [-0.09, 0.48, 7.5, 8.6, 9.3], "optB88-vdW": [-0.06, 0.29, 9.6, 10.3, 10.8], "RPBE": [0.15, 0.16, 11.0, 11.4, 11.8], "bonds_at_the_saddle": "Mo–C 3.42 Å", "log10_prefactor": 12.8}, {"step": "Mo(Cp)* → Mo* + (Cp)*", "rev-vdW-DF2": [-0.03, 0.15, 11.0, 11.3, 11.5], "r²SCAN+rVV10": [-0.05, 0.18, 10.7, 11.1, 11.3], "optB88-vdW": [-0.07, 0.11, 11.4, 11.7, 11.9], "RPBE": [-0.12, 0.11, 11.4, 11.6, 11.8], "bonds_at_the_saddle": "Mo–C 3.27 Å", "log10_prefactor": 12.6}, {"step": "(Cp)* → CHCHCHCHCH*", "times": "2", "rev-vdW-DF2": [-0.53, 0.63, 6.7, 7.8, 8.6], "r²SCAN+rVV10": [-0.61, 0.65, 6.6, 7.7, 8.5], "optB88-vdW": [-0.52, 0.66, 6.4, 7.6, 8.4], "RPBE": [-0.46, 0.69, 6.2, 7.4, 8.2], "bonds_at_the_saddle": "C–C 2.00 Å", "log10_prefactor": 13.4}, {"step": "CHCHCHCHCH* → CHCHCCHCH* + H*", "times": "2", "rev-vdW-DF2": [-0.44, 0.43, 10.5, 11.0, 11.4], "r²SCAN+rVV10": [-0.53, 0.4, 10.7, 11.2, 11.6], "optB88-vdW": [-0.42, 0.48, 9.9, 10.5, 11.0], "RPBE": [-0.38, 0.49, 9.8, 10.5, 10.9], "bonds_at_the_saddle": "C–H 1.54 Å", "log10_prefactor": 14.8}, {"step": "CHCHCCHCH* → CHCHCCH* + CH*", "times": "2", "rev-vdW-DF2": [-0.7, 0.56, 7.8, 8.7, 9.4], "r²SCAN+rVV10": [-0.83, 0.51, 8.3, 9.2, 9.8], "optB88-vdW": [-0.64, 0.67, 6.5, 7.7, 8.6], "RPBE": [-0.72, 0.61, 7.2, 8.2, 9.0], "bonds_at_the_saddle": "C–C 1.90 Å", "log10_prefactor": 13.6}, {"step": "CHCHCCH* → C2H2* + CHC*", "times": "2", "rev-vdW-DF2": [-0.95, 0.41, 8.9, 9.6, 10.1], "r²SCAN+rVV10": [-1.09, 0.4, 9.0, 9.7, 10.2], "optB88-vdW": [-0.95, 0.46, 8.4, 9.2, 9.8], "RPBE": [-0.97, 0.46, 8.4, 9.2, 9.8], "bonds_at_the_saddle": "C–C 1.85 Å", "log10_prefactor": 13.2}, {"step": "C2H2* → CHC* + H*", "times": "2", "rev-vdW-DF2": [-0.03, 1.07, 3.5, 5.3, 6.5], "r²SCAN+rVV10": [-0.08, 1.12, 3.0, 4.8, 6.1], "optB88-vdW": [-0.01, 1.1, 3.2, 5.0, 6.3], "RPBE": [0.01, 1.12, 3.0, 4.9, 6.2], "bonds_at_the_saddle": "C–H 1.69 Å", "log10_prefactor": 14.7}, {"step": "CHC* → C2* + H*", "times": "4", "rev-vdW-DF2": [-0.15, 1.0, 3.8, 5.5, 6.6], "r²SCAN+rVV10": [-0.21, 1.02, 3.6, 5.3, 6.5], "optB88-vdW": [-0.14, 1.05, 3.3, 5.1, 6.3], "RPBE": [-0.1, 1.05, 3.3, 5.0, 6.3], "bonds_at_the_saddle": "C–H 1.39 Å", "log10_prefactor": 14.3}, {"step": "CH* → C* + H*", "times": "2", "rev-vdW-DF2": [-0.01, 1.11, 2.3, 4.2, 5.5], "r²SCAN+rVV10": [-0.03, 1.18, 1.5, 3.5, 4.9], "optB88-vdW": [0.04, 1.17, 1.6, 3.6, 5.0], "RPBE": [0.16, 1.24, 0.9, 3.0, 4.5], "bonds_at_the_saddle": "C–H 1.53 Å", "log10_prefactor": 13.9}, {"step": "2 C* → C2*", "rev-vdW-DF2": [-0.13, 1.65, -4.3, -1.3, 0.9], "r²SCAN+rVV10": [-0.1, 1.72, -5.0, -1.9, 0.4], "optB88-vdW": [-0.21, 1.57, -3.5, -0.6, 1.4], "RPBE": [-0.35, 1.39, -1.5, 1.1, 2.8], "bonds_at_the_saddle": "C–C 2.06 Å", "log10_prefactor": 13.2}, {"step": "2 H* → H2*, with no saddle by assumption", "times": "6", "note": "Many starts of H2* fell apart as they relaxed on the learned potential PET-MAD, so the simulation lets it split and rejoin with no saddle, beside any path that has one. DFT didn't test that.", "reaction_energy_eV": {"rev-vdW-DF2": 1.01, "r²SCAN+rVV10": 1.13, "optB88-vdW": 0.99, "RPBE": 0.95}}, {"step": "H2* → H2(g)", "times": "6", "rev-vdW-DF2": [0.4, 0.4, 10.5, 11.1, 11.6], "r²SCAN+rVV10": [0.49, 0.49, 9.5, 10.3, 10.9], "optB88-vdW": [0.35, 0.35, 11.0, 11.6, 11.9], "RPBE": [0.21, 0.21, 12.6, 12.8, 13.0], "log10_prefactor": 14.7}, {"step": "Mo* → Mo(s)", "reaction_energy_eV": {"rev-vdW-DF2": -1.12, "r²SCAN+rVV10": -1.18, "optB88-vdW": -1.03, "RPBE": -0.99}}]}, {"dose": "H2", "sum": "10 H2(g) + 5 C2* → 5 C2H4(g)", "steps": [{"step": "H2(g) → H2*", "times": "10", "rev-vdW-DF2": [-0.4, 0.0, 5.8, 5.7, 5.7], "r²SCAN+rVV10": [-0.49, 0.0, 5.8, 5.7, 5.7], "optB88-vdW": [-0.35, 0.0, 5.8, 5.7, 5.7], "RPBE": [-0.21, 0.0, 5.8, 5.7, 5.7]}, {"step": "H2* → 2 H*, with no saddle by assumption", "times": "10", "note": "Many starts of H2* fell apart as they relaxed on the learned potential PET-MAD, so the simulation lets it split and rejoin with no saddle, beside any path that has one. DFT didn't test that.", "reaction_energy_eV": {"rev-vdW-DF2": -1.01, "r²SCAN+rVV10": -1.13, "optB88-vdW": -0.99, "RPBE": -0.95}}, {"step": "C2* + H* → CHC*", "times": "5", "rev-vdW-DF2": [0.15, 1.15, 1.3, 3.4, 4.9], "r²SCAN+rVV10": [0.21, 1.24, 0.4, 2.6, 4.2], "optB88-vdW": [0.14, 1.19, 0.9, 3.0, 4.6], "RPBE": [0.1, 1.15, 1.3, 3.4, 4.9], "bonds_at_the_saddle": "C–H 1.39 Å", "log10_prefactor": 13.5}, {"step": "CHC* + H* → C2H2*", "times": "5", "rev-vdW-DF2": [0.03, 1.1, 2.0, 4.1, 5.5], "r²SCAN+rVV10": [0.08, 1.2, 1.0, 3.2, 4.8], "optB88-vdW": [0.01, 1.11, 1.9, 4.0, 5.4], "RPBE": [-0.01, 1.1, 2.0, 4.1, 5.5], "bonds_at_the_saddle": "C–H 1.69 Å", "log10_prefactor": 13.8}, {"step": "C2H2* + H* → CH2CH*", "times": "5", "rev-vdW-DF2": [1.13, 1.17, -0.2, 2.1, 3.7], "r²SCAN+rVV10": [1.24, 1.27, -1.2, 1.3, 3.0], "optB88-vdW": [1.1, 1.16, -0.1, 2.2, 3.8], "RPBE": [1.1, 1.15, 0.1, 2.3, 3.9], "bonds_at_the_saddle": "C–H 1.18 Å", "log10_prefactor": 12.4}, {"step": "CH2CH* + H* → C2H4*", "times": "5", "rev-vdW-DF2": [0.47, 0.91, 3.4, 5.1, 6.3], "r²SCAN+rVV10": [0.52, 0.99, 2.6, 4.4, 5.8], "optB88-vdW": [0.44, 0.92, 3.3, 5.1, 6.3], "RPBE": [0.41, 0.89, 3.6, 5.3, 6.5], "bonds_at_the_saddle": "C–H 1.61 Å", "log10_prefactor": 13.1}, {"step": "C2H4* → C2H4(g)", "times": "5", "rev-vdW-DF2": [1.79, 1.79, -2.3, 1.1, 3.4], "r²SCAN+rVV10": [2.04, 2.04, -4.9, -1.0, 1.6], "optB88-vdW": [1.66, 1.66, -0.9, 2.2, 4.4], "RPBE": [0.95, 0.95, 6.7, 8.5, 9.7], "log10_prefactor": 16.9}]}]}, "competing_reactions": {"fastest_steps_of_each_reactant_and_ligand": {"MoH2Cp2*": [{"step": "MoH2Cp2* → MoHCp2* + H*, with no saddle by assumption", "values": "as above"}, {"step": "MoH2Cp2* → MoHCp2* + H*", "rev-vdW-DF2": [-0.2, 0.12, 12.1, 12.3, 12.5], "r²SCAN+rVV10": [-0.22, 0.15, 11.9, 12.1, 12.3], "optB88-vdW": [-0.19, 0.13, 12.0, 12.2, 12.4], "RPBE": [-0.21, 0.16, 11.8, 12.0, 12.2], "bonds_at_the_saddle": "Mo–H 2.42 Å", "log10_prefactor": 13.4}, {"step": "MoH2Cp2* → MoH2(Cp)* + (Cp)*", "rev-vdW-DF2": [-0.31, 0.31, 9.9, 10.6, 11.0], "r²SCAN+rVV10": [-0.38, 0.3, 10.0, 10.6, 11.0], "optB88-vdW": [-0.39, 0.27, 10.4, 10.9, 11.3], "RPBE": [-0.68, 0.18, 11.3, 11.7, 12.0], "bonds_at_the_saddle": "Mo–C 3.00 Å", "log10_prefactor": 13.3}, {"step": "MoH2Cp2* → MoH2Cp2(g)", "rev-vdW-DF2": [4.62, 4.62, -32.6, -23.8, -17.7], "r²SCAN+rVV10": [5.03, 5.03, -36.9, -27.4, -20.7], "optB88-vdW": [4.42, 4.42, -30.4, -22.0, -16.2], "RPBE": [2.34, 2.34, -8.3, -3.8, -0.7], "log10_prefactor": 16.8}], "HI*": [{"step": "HI* → H* + I*", "rev-vdW-DF2": [-2.44, 0.02, 12.4, 12.4, 12.4], "r²SCAN+rVV10": [-2.66, 0.01, 12.4, 12.4, 12.4], "optB88-vdW": [-2.44, 0.03, 12.3, 12.3, 12.3], "RPBE": [-2.37, 0.04, 12.1, 12.1, 12.2], "bonds_at_the_saddle": "I–H 1.74 Å", "log10_prefactor": 12.5}, {"step": "HI* → HI(g)", "rev-vdW-DF2": [0.91, 0.91, 5.8, 7.4, 8.5], "r²SCAN+rVV10": [1.01, 1.01, 4.8, 6.6, 7.8], "optB88-vdW": [0.89, 0.89, 6.1, 7.6, 8.7], "RPBE": [0.32, 0.32, 12.2, 12.6, 12.9], "log10_prefactor": 15.4}], "H2*": [{"step": "H2* → 2 H*", "rev-vdW-DF2": [-1.01, 0.07, 12.9, 12.9, 13.0], "r²SCAN+rVV10": [-1.13, 0.05, 13.0, 13.1, 13.1], "optB88-vdW": [-0.99, 0.09, 12.7, 12.8, 12.8], "RPBE": [-0.95, 0.07, 12.9, 12.9, 12.9], "bonds_at_the_saddle": "H–H 1.02 Å", "log10_prefactor": 13.5}, {"step": "H2* → H2(g)", "values": "as above"}], "(Cp)*": [{"step": "(Cp)* → CHCHCHCHCH*", "values": "as above"}, {"step": "(Cp)* → cyclo[CCHCHCHCH]* + H*", "rev-vdW-DF2": [-0.31, 0.75, 6.2, 7.3, 8.2], "r²SCAN+rVV10": [-0.41, 0.75, 6.2, 7.4, 8.2], "optB88-vdW": [-0.29, 0.8, 5.7, 6.9, 7.8], "RPBE": [-0.27, 0.78, 5.9, 7.1, 8.0], "bonds_at_the_saddle": "C–H 1.51 Å", "log10_prefactor": 14.0}]}, "the_precursor_alone": {"about": "One dose and purge of the precursor on the clean face at 400 °C, in rev-vdW-DF2's simulation.", "gases_given_off_less_taken_up_per_nm2": {"H2(g)": 8.6, "MoH2Cp2(g)": -1.5, "C2H2(g)": 0.011, "CpH(g)": 0.0056}, "left_on_each_nm2": {"C2*": 6.4, "C*": 0.84, "CCHCHCC*": 0.23}, "one_of_its_routes": "MoH2Cp2(g) → Mo(s) + 6 H2(g) + 5 C2*", "steps": [{"step": "MoH2Cp2(g) → MoH2Cp2*", "values": "as above"}, {"step": "MoH2Cp2* → MoHCp2* + H*, with no saddle by assumption", "values": "as above"}, {"step": "MoHCp2* → MoCp2* + H*", "values": "as above"}, {"step": "MoCp2* → Mo(Cp)* + (Cp)*", "values": "as above"}, {"step": "Mo(Cp)* → Mo* + (Cp)*", "values": "as above"}, {"step": "(Cp)* → CHCHCHCHCH*", "times": "2", "values": "as above"}, {"step": "CHCHCHCHCH* → CHCHCCHCH* + H*", "times": "2", "values": "as above"}, {"step": "CHCHCCHCH* → CHCHCCH* + CH*", "times": "2", "values": "as above"}, {"step": "CHCHCCH* → C2H2* + CHC*", "times": "2", "values": "as above"}, {"step": "C2H2* → CHC* + H*", "times": "2", "values": "as above"}, {"step": "CHC* → C2* + H*", "times": "4", "values": "as above"}, {"step": "CH* → C* + H*", "times": "2", "values": "as above"}, {"step": "2 C* → C2*", "values": "as above"}, {"step": "2 H* → H2*, with no saddle by assumption", "times": "6", "values": "as above"}, {"step": "H2* → H2(g)", "times": "6", "values": "as above"}, {"step": "Mo* → Mo(s)", "values": "as above"}]}, "by_thermodynamics": {"about": "Each reactant's most favourable overall reaction by itself or with the film, whatever its rate, among the calculated solids and this network's gases, by rev-vdW-DF2's free energy at 300 °C.", "MoH2Cp2": {"reaction": "19 Mo(s) + MoH2Cp2(g) → 10 Mo2C(s) + 6 H2(g)", "electronic energy, and free energy at 200, 300 and 400 °C with each gas at 1 bar, in eV": {"rev-vdW-DF2": [-7.08, -11.15, -11.71, -12.3], "r²SCAN+rVV10": [-6.01, -10.07, -10.64, -11.23], "optB88-vdW": [-6.64, -10.7, -11.27, -11.86], "RPBE": [-4.25, -8.32, -8.88, -9.47]}, "agreement": "The functionals agree on the sign at 300 °C, where they differ by up to 2.83 eV, or 27% of its mean size."}, "HI": {"reaction": "1/2 Mo(s) + HI(g) → 1/2 MoI2(s) + 1/2 H2(g)", "electronic energy, and free energy at 200, 300 and 400 °C with each gas at 1 bar, in eV": {"rev-vdW-DF2": [-0.92, -0.44, -0.35, -0.26], "r²SCAN+rVV10": [-1.01, -0.53, -0.44, -0.35], "optB88-vdW": [-1.03, -0.55, -0.46, -0.37], "RPBE": [-0.55, -0.06, 0.03, 0.12]}, "agreement": "The functionals disagree on the sign at 300 °C, where they differ by up to 0.49 eV, or 153% of its mean size."}, "H2": "none"}, "decomposition_in_the_gas": {"method": "Single points in Gaussian bases in our DFT code, on PBE0-D3(BJ) structures, for the single steps that a search with the learned potential OrbMol-v2 found likeliest. Saddles have transition-state theory's rates, and bonds that break without one a ceiling, from rejoining at every collision. The rates are for 10 Pa of the vapour in 100 Pa of N2, and are forward ones alone, so less is lost where the products rejoin. Surfaces, chains and routes of several steps aren't counted, and can be far faster. Against 5 measured rates of silanes' and aluminium alkyls' eliminations at high pressure, the rates were off by a mean factor of 18.1 in ωB97M-V, 19.8 in PBE0-D3(BJ) and 86.0 in r²SCAN-D4. As free-energy barriers, in ωB97M-V, 8 differences between them of over 0.2 eV (0.68 on average) were 29% off, and 100% had the right sign. So ωB97M-V missed our pass mark (tenfold, with differences under 50% off and 85% right in sign). No transition metal's rate was checked, nor the slowing at low pressure. These rates aren't in the simulation.", "MoH2Cp2": {"fastest_at_400_°C": "MoH2Cp2 → MoCp2 + H2", "doubts": ["Some of these results are doubtful; see the notes after them."], "log10 of a ceiling on the calculated channels' forward rate per second at 200, 300 and 400 °C": {"ωB97M-V": [-1.3, 1.6, 3.7], "PBE0-D3(BJ)": [-1.9, 1.2, 3.3], "r²SCAN-D4": [-2.4, 0.8, 3.0], "ωB97M(2)": [-4.0, -0.6, 1.8]}, "notes_on_the_results": {"doubts": ["The fastest channel, MoH2Cp2 → MoCp2 + H2, needs a change of spin, so its real rate may be lower by many powers of ten.", "CCSD(T)'s barrier of MoH2Cp2 → MoCp2 + H2 isn't given, as its restricted orbitals can't hold opposed spins."]}}, "HI": {"fastest_at_400_°C": "HI → H + I", "log10 of a ceiling on the calculated channels' forward rate per second at 200, 300 and 400 °C": {"ωB97M-V": [-24.1, -18.8, -15.0], "PBE0-D3(BJ)": [-24.3, -18.9, -15.1], "r²SCAN-D4": [-24.6, -19.2, -15.3], "ωB97M(2)": [-24.9, -19.4, -15.6], "CCSD(T)": [-25.1, -19.6, -15.7]}}, "H2": {"fastest_at_400_°C": "H2 → 2 H", "log10 of a ceiling on the calculated channels' forward rate per second at 200, 300 and 400 °C": {"ωB97M-V": [-39.8, -31.6, -25.8], "PBE0-D3(BJ)": [-38.0, -30.1, -24.5], "r²SCAN-D4": [-39.4, -31.3, -25.6], "ωB97M(2)": [-39.8, -31.6, -25.8], "CCSD(T)": [-40.2, -31.9, -26.1]}}}}, "simulated_growth": {"about": "Simulated every 25 °C. Growth is the metal's atoms a nm² in the last cycle, and counts from 0.15. It's unlimited, as in chemical vapour deposition, if it's over 30 or if a dose of the precursor by itself still deposits over a quarter as much after 200 to 1,900 s of it, on the shared steps, which lack any traps or routes that this cycle's add. That deposit may then still be changing, by tenfold or more. What one reactant deposits otherwise is named at about that share, and etching is a net loss of the metal. Such rates assume an endless supply of gas. Self-limited growth needn't be saturated, since the cycle may clear the residues that stop a reactant by itself. A window is where growth is self-limited, the metal's share of the deposit is within 9 at.% of the film's, the precursor doesn't go on depositing with its residues, and no foreign solid is named. One is named only if it's favoured at the end of every dose (in unlimited growth, of the precursor's), among the elements and the incomplete set of compounds, nearly all binary, that were calculated. The face also has to hold over one atom a nm² of each of its foreign elements, even if only in whole ligands, so a solid may be favoured within a window too. Of several, the one that gains most for each of its atoms is named, though another may be more stable. All four functionals put every checked deposition from a halide, a carbonyl or RuO4 too far uphill, by about half of its enthalpy's mean size, so a lack of growth, or etching, may be false even where they agree.", "doubt": "As the precursor lands, a ligand already lets go of much of its hold on the metal, so its binding includes that, and its first barriers aren't those of the whole molecule. Whether a search finds such a form is partly chance, and can make similar precursors' binding differ by over 2 eV. The precursor's carbon has no sink in the model's main runs, so any that stays shuts the face, and limits the growth by assumption. A lack of deposition by the precursor alone, or a window's upper end, is therefore no sign that it's stable. In the other limit, if its carbon can also become graphite with no barrier, which may be too easy, the precursor alone first goes on depositing at 75 °C in rev-vdW-DF2. Only bare C atoms and chains become graphite, so any other fragments can jam the face, and delay that by over 100 K.", "rev-vdW-DF2": {"outcomes": {"50 to 75 °C": "no growth of Mo, with solid C favoured", "100 to 400 °C": "no growth of Mo, with solid MoC favoured", "425 to 500 °C": "no growth of Mo, with solid C favoured", "525 to 650 °C": "no growth of Mo, with solid MoC favoured"}, "°C": [100, 150, 200, 250, 300, 350, 400], "Mo in a cycle": [0, 0, 0, 0, 0, 0.006, 0.0082], "Mo from the precursor alone, with no sink for its carbon": [0, 0, 0, 0, 0, 0, 0], "Mo from the precursor alone, if its residues can form solids, and its carbon graphite, with no barrier": [0.98, 12, 17, 18, 100, 930, 130000], "C left in broken ligands by its first dose": [17, 16, 16, 16, 15, 15, 15], "at_400_°C_where_the_cycles_give_no_growth": {"left_on_each_nm2": {"I*": 7.1, "C2*": 6.7, "C*": 0.87}, "most_limiting_step": "CH2CH* + H* → C2H4*, in the dose and purge of H2. Its barrier on the bare face is 0.91 eV. Made ten times faster both ways, it raises the growth a few cycles later from 0.0082 to 0.071, the most of 26 tried that pile up no residue. Over the last 20 of 200 more cycles the mean growth is 0.071 with that haste, and 0.0082 without."}}, "r²SCAN+rVV10": {"outcomes": {"50 to 100 °C": "no growth of Mo, with solid C favoured", "125 to 650 °C": "no growth of Mo, with solid MoC favoured"}, "°C": [100, 150, 200, 250, 300, 350, 400], "Mo in a cycle": [0, 0, 0, 0, 0.0067, 0.015, 0.022], "Mo from the precursor alone, with no sink for its carbon": [0, 0, 0, 0, 0, 0, 0], "Mo from the precursor alone, if its residues can form solids, and its carbon graphite, with no barrier": [0.37, 4.4, 26, 17, 61, 510, 130000], "C left in broken ligands by its first dose": [17, 17, 16, 16, 16, 15, 15], "at_400_°C_where_the_cycles_give_no_growth": {"left_on_each_nm2": {"I*": 7.1, "C2*": 6.7, "C*": 0.64}, "most_limiting_step": "CH2CH* + H* → C2H4*, in the dose and purge of H2. Its barrier on the bare face is 0.99 eV. Made ten times faster both ways, it raises the growth a few cycles later from 0.022 to 0.12, the most of 27 tried that pile up no residue. Over the last 20 of 200 more cycles the mean growth is 0.12 with that haste, and 0.022 without."}}, "optB88-vdW": {"outcomes": {"50 to 100 °C": "no growth of Mo, with solid C favoured", "125 to 200 °C": "no growth of Mo, with solid MoC favoured", "225 to 250 °C": "no growth of Mo, with solid C favoured", "275 °C": "no growth of Mo, with solid MoC favoured", "300 to 600 °C": "no growth of Mo, with solid C favoured", "625 to 650 °C": "self-limited growth, with solid MoC favoured"}, "°C": [100, 150, 200, 250, 300, 350, 400], "Mo in a cycle": [0, 0, 0, 0, 0, 0, 0], "Mo from the precursor alone, with no sink for its carbon": [0, 0, 0, 0, 0, 0, 0], "Mo from the precursor alone, if its residues can form solids, and its carbon graphite, with no barrier": [0.056, 0, 16, 14, 26, 180, 1400], "C left in broken ligands by its first dose": [17, 16, 16, 16, 16, 15, 15], "at_400_°C_where_the_cycles_give_no_growth": {"left_on_each_nm2": {"I*": 7.1, "C2*": 6.6, "C*": 1.0}, "most_limiting_step": "CH2CH* + H* → C2H4*, in the dose and purge of H2. Its barrier on the bare face is 0.92 eV. Made ten times faster both ways, it raises the growth a few cycles later from 0.0024 to 0.023, the most of 30 tried that pile up no residue. Over the last 20 of 200 more cycles the mean growth is 0.023 with that haste, and 0.0024 without."}}, "RPBE": {"outcomes": {"50 to 450 °C": "no growth of Mo, with solid C favoured", "475 to 650 °C": "self-limited growth, with solid Mo2C favoured"}, "°C": [100, 150, 200, 250, 300, 350, 400], "Mo in a cycle": [0, 0, 0, 0, 0.0059, 0.02, 0.059], "Mo from the precursor alone, with no sink for its carbon": [0, 0, 0, 0, 0, 0, 0], "Mo from the precursor alone, if its residues can form solids, and its carbon graphite, with no barrier": [0.16, 6.5, 11, 120, 1600, 17000, 130000], "C left in broken ligands by its first dose": [14, 14, 13, 13, 13, 12, 12], "at_400_°C_where_the_cycles_give_no_growth": {"left_on_each_nm2": {"C2*": 5.4, "I*": 5.3, "C*": 0.99}, "most_limiting_step": "C2H2* → C2H2(g), in the dose and purge of H2. Its barrier on the bare face is 3.41 eV. Made ten times faster both ways, it raises the growth a few cycles later from 0.059 to 0.15, the most of 31 tried that pile up no residue. Over the last 20 of 200 more cycles the mean growth is 0.15 with that haste, and 0.059 without."}}, "rev-vdW-DF2, if every adsorbate crowds every other": {"50 to 175 °C": "no growth of Mo, with solid C favoured", "200 to 400 °C": "no growth of Mo, with solid MoC favoured", "425 to 525 °C": "no growth of Mo, with solid C favoured", "550 to 650 °C": "no growth of Mo, with solid MoC favoured"}, "rev-vdW-DF2, if a metal atom can join or leave the film with one halogen, as at a kink": {"50 to 75 °C": "no growth of Mo, with solid C favoured", "100 to 400 °C": "no growth of Mo, with solid MoC favoured", "425 to 500 °C": "no growth of Mo, with solid C favoured", "525 to 650 °C": "no growth of Mo, with solid MoC favoured"}}, "one_simulated_cycle": {"about": "Cycle 5 of rev-vdW-DF2's simulation at 400 °C, on each nm². Only the largest amounts are given.", "doses": [{"dose": "MoH2Cp2", "gases_given_off_less_taken_up": {"H2(g)": 0.049, "MoH2Cp2(g)": -0.0082}, "left_after_its_purge": {"I*": 7.1, "C2*": 6.7, "C*": 0.86}}, {"dose": "HI", "gases_given_off_less_taken_up": {"HI(g)": -56, "H2(g)": 28, "I2(g)": 28, "I(g)": 0.53}, "left_after_its_purge": {"I*": 7.1, "C2*": 6.7, "C*": 0.86}}, {"dose": "H2", "gases_given_off_less_taken_up": {"H2(g)": -0.089, "C2H4(g)": 0.041, "HI(g)": 0.013}, "left_after_its_purge": {"I*": 7.1, "C2*": 6.7, "C*": 0.87}}]}, "simulated_window_up_to_400_°C": {"rev-vdW-DF2": "none", "r²SCAN+rVV10": "none", "optB88-vdW": "none", "RPBE": "none", "agreement": "No functional has one.", "rev-vdW-DF2, if every adsorbate crowds every other": "none", "rev-vdW-DF2, if a metal atom can join or leave the film with one halogen, as at a kink": "none"}}